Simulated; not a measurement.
{"property": "capture of carriers at a defect's level", "host": "zinc-blende GaAs", "formula": "GaAs", "space_group": "F-43m", "defect": "an interstitial Pt", "symbol": "Pt_i", "level": "(+1/0)", "series": ["Capture at the levels of Pt_i in zinc-blende GaAs", "Capture at the (+1/0) level of Pt_i in zinc-blende GaAs, alone and with a neighbouring defect", "Capture at the (+1/0) level of interstitials in zinc-blende GaAs", "Capture at the (+1/0) level of interstitial Pt, in several hosts"], "method": "Every value is calculated by DFT, and not measured, in our plane-wave PAW DFT code. Each is under its method's name: the screened hybrid HSE06; DD-r²SCAN, which is r²SCAN with a share of 1/ε∞ = 0.086 of unscreened exact exchange; the middle-range hybrid HISS; or plain r²SCAN, whose gap is too narrow. The cell has 216 sites, on r²SCAN's lattice, with one mean-value k-point and smooth cutoffs centred on 330 eV (HSE06 and HISS) and 570 eV (DD-r²SCAN and r²SCAN). The defect's runs and the band edges take large frozen cores for As. Each charge's start came from a search of many sites, shapes and spins in r²SCAN and HSE06. HSE06 relaxed those starts. To find two states that a downhill path joins, one charge's structure is then given the other charge and relaxed. Each method relaxed both states at those spins, and followed each along the line through the minima, with closed shells kept unpolarised. Lower electronic states were searched for at both minima's structures, and not at the other points. The points take a looser SCF tolerance than the default, which moved a test's energy by under 0.2 meV. Where the carrier leaves its orbital on the defect, the difference of the two curves is extended as a straight line. Levels have Kumagai and Oba's correction (Phys. Rev. B 89, 195205), and count from that method's own band edges. The ions beyond the cell are added, as a second vibration that a point charge displaces, to the relaxation energies, Huang–Rhys factors, light, barriers and cross-sections. Cross-sections follow Alkauskas, Yan and Van de Walle (Phys. Rev. B 90, 075202), on each method's anharmonic curves. All take HSE06's electron–phonon coupling with the bands within 26 meV of the edge, uncorrected for the cell's charge, and a point charge's Sommerfeld factor at HSE06's harmonic mean mass. That analysis is by our own code. There is no spin–orbit coupling, dispersion term, vibrational entropy or narrowing of the gap by vibrations.", "lab_check": {"result": "This kind missed most of the marks that were set before it was compared with measurements. Only its levels passed. The figures are HSE06's, mostly for Si, Ge and GaN, and no gate oxide or silicon nitride was checked.", "levels": "Passed in HSE06 and DD-r²SCAN, and missed in the other two. 55 of 57 were found, and missed by 0.13 eV on average (10% of the gap), and by up to 0.67. DD-r²SCAN's missed by 0.13, HISS's by 0.18 and r²SCAN's by 0.28. Differences within a host missed by 0.14 eV, which is 90% of their mean size, though those over 0.2 eV had the right sign in 93% of pairs. The only three in oxides (Ga₂O₃ and ZnO) were all about 0.4 eV too shallow (34 to 71% of their depth). HSE06's gaps of GaN and AlN are 8% too narrow, and the other hybrids' 5 to 16% too wide. Oxides' gaps may be further off.", "relaxation_energies": "Missed. 20 were too large by 0.17 eV on average (53% of the measured mean), as an offset and not a factor, and the other hybrids' were larger still. In GaN about 0.07 eV of that comes from how the measured ones are defined. Changes within a host were good to 28%, and those over 0.1 eV had the right sign in 96% of pairs. Ten phonon energies were 37% too low, largely as they leave out the ions beyond the cell.", "light": "Missed. All 16 energies were too low, by 0.45 eV on average (17%; DD-r²SCAN's missed by 12% and HISS's by 11%) and by up to 1.3 in ZnO, though changes over 0.2 eV within a host all had the right sign. Ten widths in GaN were within 11% on average, but their order was unreliable.", "cross_sections": "Missed badly. 30 of 44 got a value. The 16 that release under three times their relaxation energy were off by a median factor of 10, and by up to 10⁵. The other 14 were off by a median factor of about 6,000, and by up to 10¹⁰ or more, nearly all too low, as were all 7 at attractive centres.", "barriers": "Missed. The cross-sections' own had a value for only 11, which missed by 0.02 eV on average, or as much as their size. Of the 16 classical barriers on the curves, 8 were under 0.1 eV, and the rest were 0.12 to 2.3 eV. So a high barrier or a small cross-section here doesn't show that the real capture is slow."}, "known_error": "A random sample, of 69 levels of 25 defects, was repeated in HSE06 in a cell about twice as large, at one k-point. In gaps over 2 eV the levels moved by 0.3% of the gap on average, the relaxation energies by 1.5% of their mean and the barriers by 5% of theirs. In narrower gaps those were 1.3%, 7% and 27%, the last mostly in a few cases. Cross-sections typically moved under twofold, but at worst by over 10⁵ (in Ge). By the later, fuller set of those repeats, about one in nine distances between the minima, and one in seven Huang–Rhys factors, moved by 10% or more. Searching 26 crossings in all coordinates changed their barriers by about 20% of their mean, and lowered 5 by over 0.1 eV. In a small cell, VASP's HSE06 repeated 172 sums of the two relaxation energies to 0.3% of their mean in the wider gaps, and to 0.5% in the narrower. In one more it ended in another electronic state, and was 55% higher. A barrier that rests on an extended curve is rough. Searching 47 defects again, with three times the random moves, found a state that was over 0.1 eV lower at 5 of their 154 stable charges (3%), all in oxides.", "definitions": "Q is the mass-weighted distance along the straight line from the higher charge's minimum (x = 0) to the lower's (x = 1). A charge's relaxation energy is its energy at the other's structure above its own minimum. Its phonon energy is from the cell's curvature along Q about that minimum, and its Huang–Rhys factor counts the phonons in its relaxation. A barrier on the curves is the least classical energy at which the two states meet, with the carrier at its band's edge. Tunnelling or a crossing off the line can make a real activation energy far lower, and a repulsive centre's field adds to it. Marcus's is (released − λ)²/4λ, for the mean relaxation energy λ, where the two are within twofold. A capture is inverted if it releases more than the final charge's relaxation energy. Light's energies are vertical ones, between the level and that band's edge. They're given where they lie in the gap and both charges keep the carrier on the defect, and don't show that it glows. A width is at half height, for a Gaussian. It takes one vibration along the line for all those in the cell, and so is narrower than they would give wherever soft and stiff ones both take part. A cross-section is for direct capture by many phonons alone, into one final structure, and is the coefficient over √(3kT/m), with the density-of-states mass. It leaves out capture through excited or hydrogen-like states, other vibrations, Auger capture and light, so a real one can be far larger. The carrier is taken to be in its band, though many oxides trap holes by themselves. A host's atom between the sites, with an empty site beside it, has sometimes just swung aside by about 1 Å, with its bonds whole. A small v is a vacancy.", "notes_with_values_in_HSE06_unless_they_name_another_method": ["Some of these results are doubtful; see the notes after them."], "band_gap_eV": {"HSE06": 1.35, "DD-r²SCAN": 1.35, "HISS": 1.72, "r²SCAN": 0.96}, "level_above_valence_band_eV": {"HSE06": 0.22, "DD-r²SCAN": 0.26, "HISS": 0.38, "r²SCAN": 0.11}, "distance_between_the_minima_u½Å": {"HSE06": 4.95, "DD-r²SCAN": 5.37, "HISS": 5.51, "r²SCAN": 5.24}, "longest_move_of_an_atom_Å": {"HSE06": 0.26, "DD-r²SCAN": 0.29, "HISS": 0.3, "r²SCAN": 0.27}, "part_of_each_relaxation_energy_from_ions_beyond_the_cell_eV": 0.01, "states": [{"charge": 1, "net_spin_μB": 1, "structure_in_HSE06": "One Pt lies between the sites, with 3 As at 2.36 to 2.61 Å and 3 Ga at 2.44 to 2.72 Å.", "relaxation_is_a_rough_one_from_an_extended_curve_in": "HSE06, DD-r²SCAN and r²SCAN", "relaxation_energy_eV": {"HSE06": 0.18, "DD-r²SCAN": 0.18, "HISS": 0.26, "r²SCAN": 0.12}, "phonon_energy_meV": {"HSE06": 9, "DD-r²SCAN": 9, "HISS": 11, "r²SCAN": 8}, "Huang_Rhys_factor": {"HSE06": 18.0, "DD-r²SCAN": 18.0, "HISS": 24.0, "r²SCAN": 14.0}}, {"charge": 0, "net_spin_μB": 0, "structure_in_HSE06": "One Pt lies between the sites, with 3 Ga at 2.48 to 2.50 Å and 3 As at 2.51 to 2.52 Å.", "relaxation_energy_eV": {"HSE06": 0.27, "DD-r²SCAN": 0.25, "HISS": 0.34, "r²SCAN": 0.18}, "phonon_energy_meV": {"HSE06": 11, "DD-r²SCAN": 10, "HISS": 11, "r²SCAN": 9}, "Huang_Rhys_factor": {"HSE06": 25.0, "DD-r²SCAN": 24.0, "HISS": 32.0, "r²SCAN": 18.0}}], "electron_capture": {"reaction": "Pt_i(+1) + e⁻ → Pt_i(0)", "centre": "attractive", "energy_released_eV": {"HSE06": 1.13, "DD-r²SCAN": 1.09, "HISS": 1.34, "r²SCAN": 0.85}, "barrier_on_the_curves_eV": {"HSE06": 2.09, "DD-r²SCAN": "not found, as too few points count", "HISS": 2.38, "r²SCAN": "not found, as the level stops moving"}, "Marcus's_barrier_eV": {"HSE06": 0.89, "DD-r²SCAN": 0.89, "HISS": 0.88, "r²SCAN": 0.81}, "emitted_light_eV": {"HSE06": 0.86, "DD-r²SCAN": 0.84, "HISS": 0.99, "r²SCAN": 0.67}, "its_width_at_0_K_eV": {"HSE06": 0.12, "DD-r²SCAN": 0.11, "HISS": 0.14, "r²SCAN": 0.09}, "absorbed_light_that_frees_the_carrier_eV": {"HISS": 1.6}, "doubts_on_the_cross_section": "In HSE06 the capture releases over three times its relaxation energy, where one vibration gives far too little, and other routes usually take over. The coupling along the line is very weak, as it is where symmetry forbids it, so other vibrations, or a band just past the edge, may carry the capture. An attractive centre often captures much faster through its hydrogen-like states.", "direct_multiphonon_cross_section_at_300_K_cm²": {"HSE06": "under 1e-24", "HISS": "under 1e-24"}, "in_HSE06": {"coupling_eV_per_u½Å": 0.0005, "coupling_taken_at": "Pt_i(+1)", "Sommerfeld_factor_at_300_K": 3.2}}, "hole_capture": {"reaction": "Pt_i(0) + h⁺ → Pt_i(+1)", "centre": "neutral", "energy_released_eV": {"HSE06": 0.22, "DD-r²SCAN": 0.26, "HISS": 0.38, "r²SCAN": 0.11}, "barrier_rests_on_an_extended_curve_in": "HSE06, DD-r²SCAN, HISS and r²SCAN", "barrier_on_the_curves_eV": {"HSE06": 0.0, "DD-r²SCAN": 0.02, "HISS": 0.04, "r²SCAN": 0.0}, "Marcus's_barrier_eV": {"HSE06": 0.0, "DD-r²SCAN": 0.0, "HISS": 0.0, "r²SCAN": 0.0}, "emitted_light_eV": {"HISS": 0.12}, "its_width_at_0_K_eV": {"HISS": 0.09}, "absorbed_light_that_frees_the_carrier_eV": {"HSE06": 0.49, "DD-r²SCAN": 0.51, "HISS": 0.73, "r²SCAN": 0.28}, "doubts_on_the_cross_section": "A value over 7.3e-14 cm² passes what s-wave scattering allows at 300 K, so it only shows that the capture is very fast.", "direct_multiphonon_cross_section_at_300_K_cm²": {"HSE06": 1.8e-13, "DD-r²SCAN": 1.4e-13, "HISS": 7.5e-14, "r²SCAN": 2.2e-13}, "its_range_among_the_hybrids_in_decades": 0.4, "in_HSE06": {"coupling_eV_per_u½Å": 0.021, "coupling_taken_at": "Pt_i(+1)", "Sommerfeld_factor_at_300_K": 1.0, "coefficient_at_300_K_cm³_per_s": 2.7e-06, "cross_section_cm²": {"150 K": 2.9e-13, "450 K": 1.2e-13}, "its_activation_energy_near_300_K_eV": -0.02}}, "agreement_between_methods": {"the_level_lies": {"in the gap's lower half": "HSE06, DD-r²SCAN, HISS and r²SCAN"}, "the_lower_barrier_on_the_curves_is": {"the hole's": "HSE06 and HISS"}, "the_electron's_capture_is": {"inverted": "HSE06, DD-r²SCAN, HISS and r²SCAN"}, "the_hole's_capture_is": {"inverted": "HSE06, DD-r²SCAN and HISS", "not inverted": "r²SCAN"}, "range_of_λ_among_the_hybrids_as_percent_of_its_mean": 36}, "atoms_in_HSE06": {"orbital_that_takes_the_carrier": "By Löwdin's projections at x = 0.5 and one k-point, which can make like atoms differ, it has 28% on As1 (mostly p), 14% on Pt1 (mostly d) and 6% on As3 (mostly p), and 12% on the half of the atoms that is furthest from the defect.", "bonds_and_near_distances_that_change_most_Å_from_+1_to_0": ["Ga1–As1 2.976 → 2.615", "Ga3–Pt1 2.724 → 2.498", "Ga2–As1 2.776 → 2.615", "As1–Pt1 2.356 → 2.507", "As3–Pt1 2.614 → 2.516", "Ga2–As3 2.532 → 2.628"], "columns": "atom | place at x = 0, in Å from the defect's middle | move to x = 1, in Å | moments at x = 0 and 1, in μB | Bader charges likewise", "nearest_atoms": ["Pt1 | 0.00 0.00 0.00 | -0.25 0.07 -0.01 | 0.17 0.00 | -0.64 -0.67", "As1 | 2.14 -0.59 0.80 | -0.13 -0.10 -0.04 | 0.38 0.00 | -0.43 -0.69", "Ga1 | 0.30 -2.27 -0.84 | 0.17 0.09 0.10 | 0.02 0.00 | 0.82 0.83", "Ga2 | 0.33 0.89 2.30 | 0.14 -0.08 -0.05 | 0.01 0.00 | 0.81 0.83", "As2 | -1.07 -0.61 -2.25 | 0.03 -0.06 -0.03 | 0.02 0.00 | -0.71 -0.70", "As3 | -1.04 2.29 0.70 | -0.01 0.05 0.04 | 0.04 0.00 | -0.72 -0.70", "Ga3 | -2.51 0.78 -0.71 | -0.01 0.03 -0.03 | 0.02 0.00 | 0.82 0.83"]}, "curves_in_HSE06": {"columns": "x | Q in u½Å | the cell's energy in eV above its own minimum, of Pt_i(+1) | of Pt_i(0). Brackets mark a point that the curve leaves out, as one charge's electrons are changing their state there or before it, and a dash one that wasn't obtained.", "points": ["-2.50 | -12.39 | 2.597 | 3.587", "-1.88 | -9.32 | 1.406 | 2.312", "-1.30 | -6.42 | 0.623 | 1.400", "-0.80 | -3.97 | 0.217 | 0.830", "0.00 | 0.00 | 0.000 | 0.254", "0.25 | 1.24 | 0.014 | 0.147", "0.50 | 2.48 | 0.050 | 0.069", "0.75 | 3.71 | 0.099 | 0.019", "1.00 | 4.95 | (0.158) | 0.000", "1.70 | 8.43 | (0.511) | 0.244", "2.04 | 10.10 | (0.948) | 0.663", "2.39 | 11.81 | (1.751) | 1.461", "2.70 | 13.39 | (2.948) | 2.663"]}, "host_crystal": {"primitive_cell_Å": ["2.8340 -2.8341 0.0000", "-2.8340 0.0000 -2.8340", "2.8340 2.8341 0.0000"], "supercell_matrix": [[3, 6, 3], [3, 0, 3], [3, 0, -3]], "nearest_image_Å": 17, "means_over_directions_in_r²SCAN": {"optical_permittivity": 11.67, "static_permittivity": 13.6, "mean_longitudinal_optical_phonon_meV": 36}, "masses_of_one_band_and_valley_in_HSE06": {"electron": {"density_of_states": 0.061, "harmonic_mean": 0.061}, "hole": {"density_of_states": 0.58, "harmonic_mean": 0.13}}}, "notes_on_the_results": {"notes_with_values_in_HSE06_unless_they_name_another_method": ["In r²SCAN the level stops moving along the line before it reaches the conduction band. An excited state, which an extended curve may follow, or other motions could still take it there, so this doesn't show that electrons are captured slowly.", "In this host bonds that should be equal can come out slightly unequal. "]}, "run_times": ["HSE06 relaxation and search for lower electronic states in our DFT code, 3 runs (217 atoms): 31 to 38 s each on one H100.", "HSE06 in our DFT code: both charges' relaxations, the points of both curves, and the searches for lower electronic states (217 atoms): 290 s on one H100.", "HSE06 relaxation of the perfect supercell, and band edges in the primitive cell, in our DFT code (216 atoms): 11 s on one H200.", "HSE06 electron–phonon couplings with the band edges in our DFT code (217 atoms): 219 s on one H100.", "DD-r²SCAN in our DFT code: both charges' relaxations, the points of both curves, and the searches for lower electronic states (217 atoms): 683 s on one H100.", "DD-r²SCAN relaxation of the perfect supercell, and band edges in the primitive cell, in our DFT code (216 atoms): 19 s on one H200.", "HISS in our DFT code: both charges' relaxations, the points of both curves, and the searches for lower electronic states (217 atoms): 365 s on one H100.", "HISS relaxation of the perfect supercell, and band edges in the primitive cell, in our DFT code (216 atoms): 22 s on one H200.", "r²SCAN in our DFT code: both charges' relaxations, the points of both curves, and the searches for lower electronic states (217 atoms): 10,824 s on 32 vCPUs (Intel Xeon).", "r²SCAN relaxation of the perfect supercell, and band edges in the primitive cell, in our DFT code (216 atoms): 72 s on 32 vCPUs (AMD EPYC)."]}